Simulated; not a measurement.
{"property": "capture of carriers at a defect's level", "host": "Hf₀.₅Zr₀.₅O₂ in hafnia's polar orthorhombic form, with Hf and Zr in alternate (001) planes", "formula": "HfZrO4", "space_group": "Pc", "defect": "Sr on a site of Hf next to Ta on a site of Hf", "symbol": "Sr_Hf–Ta_Hf", "level": "(0/-1)", "series": ["Capture at the levels of Sr_Hf–Ta_Hf in Hf₀.₅Zr₀.₅O₂ in hafnia's polar orthorhombic form, with Hf and Zr in alternate (001) planes", "Capture at the (0/-1) level of Sr_Hf in Hf₀.₅Zr₀.₅O₂ in hafnia's polar orthorhombic form, with Hf and Zr in alternate (001) planes, alone and with a neighbouring defect", "Capture at the (0/-1) level of Ta_Hf in Hf₀.₅Zr₀.₅O₂ in hafnia's polar orthorhombic form, with Hf and Zr in alternate (001) planes, alone and with a neighbouring defect"], "method": "Every value is calculated by DFT, and not measured, in our plane-wave PAW DFT code. Each is under its method's name: the screened hybrid HSE06; DD-r²SCAN, which is r²SCAN with a share of 1/ε∞ = 0.205 of unscreened exact exchange; the middle-range hybrid HISS; or plain r²SCAN, whose gap is too narrow. The cell has 144 sites, on r²SCAN's lattice, with one mean-value k-point and smooth cutoffs centred on 510 eV (HSE06 and HISS) and 540 eV (DD-r²SCAN and r²SCAN). Each charge's start came from a search of many sites, shapes and spins in r²SCAN and HSE06, on an earlier build. HSE06 relaxed those starts. To find two states that a downhill path joins, one charge's structure is then given the other charge and relaxed. Each method relaxed both states at those spins, and followed each along the line through the minima, with closed shells kept unpolarised. Lower electronic states were searched for at both minima's structures, and not at the other points. The points take a looser SCF tolerance than the default, which moved a test's energy by under 0.2 meV. Where the carrier leaves its orbital on the defect, the difference of the two curves is extended as a straight line. Levels have Kumagai and Oba's correction (Phys. Rev. B 89, 195205), and count from that method's own band edges. The ions beyond the cell are added, as a second vibration that a point charge displaces, to the relaxation energies, Huang–Rhys factors, light, barriers and cross-sections. Cross-sections follow Alkauskas, Yan and Van de Walle (Phys. Rev. B 90, 075202), on each method's anharmonic curves. All take HSE06's electron–phonon coupling with the bands within 26 meV of the edge, uncorrected for the cell's charge, and a point charge's Sommerfeld factor at HSE06's harmonic mean mass. That analysis is by our own code. There is no spin–orbit coupling, dispersion term, vibrational entropy or narrowing of the gap by vibrations.", "lab_check": {"result": "This kind missed most of the marks that were set before it was compared with measurements. Only its levels passed. The figures are HSE06's, mostly for Si, Ge and GaN, and no gate oxide or silicon nitride was checked.", "levels": "Passed in HSE06 and DD-r²SCAN, and missed in the other two. 55 of 57 were found, and missed by 0.13 eV on average (10% of the gap), and by up to 0.67. DD-r²SCAN's missed by 0.13, HISS's by 0.18 and r²SCAN's by 0.28. Differences within a host missed by 0.14 eV, which is 90% of their mean size, though those over 0.2 eV had the right sign in 93% of pairs. The only three in oxides (Ga₂O₃ and ZnO) were all about 0.4 eV too shallow (34 to 71% of their depth). HSE06's gaps of GaN and AlN are 8% too narrow, and the other hybrids' 5 to 16% too wide. Oxides' gaps may be further off.", "relaxation_energies": "Missed. 20 were too large by 0.17 eV on average (53% of the measured mean), as an offset and not a factor, and the other hybrids' were larger still. In GaN about 0.07 eV of that comes from how the measured ones are defined. Changes within a host were good to 28%, and those over 0.1 eV had the right sign in 96% of pairs. Ten phonon energies were 37% too low, largely as they leave out the ions beyond the cell.", "light": "Missed. All 16 energies were too low, by 0.45 eV on average (17%; DD-r²SCAN's missed by 12% and HISS's by 11%) and by up to 1.3 in ZnO, though changes over 0.2 eV within a host all had the right sign. Ten widths in GaN were within 11% on average, but their order was unreliable.", "cross_sections": "Missed badly. 30 of 44 got a value. The 16 that release under three times their relaxation energy were off by a median factor of 10, and by up to 10⁵. The other 14 were off by a median factor of about 6,000, and by up to 10¹⁰ or more, nearly all too low, as were all 7 at attractive centres.", "barriers": "Missed. The cross-sections' own had a value for only 11, which missed by 0.02 eV on average, or as much as their size. Of the 16 classical barriers on the curves, 8 were under 0.1 eV, and the rest were 0.12 to 2.3 eV. So a high barrier or a small cross-section here doesn't show that the real capture is slow."}, "known_error": "A random sample, of 69 levels of 25 defects, was repeated in HSE06 in a cell about twice as large, at one k-point. In gaps over 2 eV the levels moved by 0.3% of the gap on average, the relaxation energies by 1.5% of their mean and the barriers by 5% of theirs. In narrower gaps those were 1.3%, 7% and 27%, the last mostly in a few cases. Cross-sections typically moved under twofold, but at worst by over 10⁵ (in Ge). By the later, fuller set of those repeats, about one in nine distances between the minima, and one in seven Huang–Rhys factors, moved by 10% or more. Searching 26 crossings in all coordinates changed their barriers by about 20% of their mean, and lowered 5 by over 0.1 eV. In a small cell, VASP's HSE06 repeated 172 sums of the two relaxation energies to 0.3% of their mean in the wider gaps, and to 0.5% in the narrower. In one more it ended in another electronic state, and was 55% higher. A barrier that rests on an extended curve is rough. Searching 61 defects again, with three times the random moves, found a lower state at 7 of their 183 stable charges (4%).", "definitions": "Q is the mass-weighted distance along the straight line from the higher charge's minimum (x = 0) to the lower's (x = 1). A charge's relaxation energy is its energy at the other's structure above its own minimum. Its phonon energy is from the cell's curvature along Q about that minimum, and its Huang–Rhys factor counts the phonons in its relaxation. A barrier on the curves is the least classical energy at which the two states meet, with the carrier at its band's edge. Tunnelling or a crossing off the line can make a real activation energy far lower, and a repulsive centre's field adds to it. Marcus's is (released − λ)²/4λ, for the mean relaxation energy λ, where the two are within twofold. A capture is inverted if it releases more than the final charge's relaxation energy. Light's energies are vertical ones, between the level and that band's edge. They're given where they lie in the gap and both charges keep the carrier on the defect, and don't show that it glows. A width is at half height, for a Gaussian. It takes one vibration along the line for all those in the cell, and so is narrower than they would give wherever soft and stiff ones both take part. A cross-section is for direct capture by many phonons alone, into one final structure, and is the coefficient over √(3kT/m), with the density-of-states mass. It leaves out capture through excited or hydrogen-like states, other vibrations, Auger capture and light, so a real one can be far larger. The carrier is taken to be in its band, though many oxides trap holes by themselves. A host's atom between the sites, with an empty site beside it, has sometimes just swung aside by about 1 Å, with its bonds whole. A small v is a vacancy.", "notes_with_values_in_HSE06_unless_they_name_another_method": ["In this host HSE06 traps a hole with no defect, about 0.35 eV from its band's edge. So a defect binds one only by as much as its level is deeper than that.", "Some of these results are doubtful; see the notes after them."], "band_gap_eV": {"HSE06": 5.62, "DD-r²SCAN": 6.33, "HISS": 6.49, "r²SCAN": 4.47}, "level_above_valence_band_eV": {"HSE06": 0.92, "DD-r²SCAN": 1.29, "HISS": 1.38, "r²SCAN": 0.27}, "distance_between_the_minima_u½Å": {"HSE06": 3.25, "DD-r²SCAN": 3.24, "HISS": 3.27, "r²SCAN": 3.0}, "longest_move_of_an_atom_Å": {"HSE06": 0.28, "DD-r²SCAN": 0.29, "HISS": 0.29, "r²SCAN": 0.26}, "part_of_each_relaxation_energy_from_ions_beyond_the_cell_eV": 0.29, "states": [{"charge": 0, "net_spin_μB": 1, "structure_in_HSE06": "One Sr lies on a 7-fold site of Hf, with 8 O at 2.32 to 3.05 Å. One Ta lies on a 7-fold site of Hf, with 7 O at 1.85 to 2.28 Å. Those two atoms are 3.79 Å apart.", "relaxation_is_a_rough_one_from_an_extended_curve_in": "HSE06, DD-r²SCAN and r²SCAN", "relaxation_energy_eV": {"HSE06": 1.25, "DD-r²SCAN": 1.34, "HISS": 1.45, "r²SCAN": 0.94}, "phonon_energy_meV": {"HSE06": 31, "DD-r²SCAN": 32, "HISS": 33, "r²SCAN": 27}, "Huang_Rhys_factor": {"HSE06": 35.0, "DD-r²SCAN": 37.0, "HISS": 39.0, "r²SCAN": 28.0}}, {"charge": -1, "net_spin_μB": 0, "structure_in_HSE06": "One Sr lies on a 7-fold site of Hf, with 8 O at 2.26 to 3.07 Å. One Ta lies on a 7-fold site of Hf, with 7 O at 1.85 to 2.26 Å. Those two atoms are 3.80 Å apart.", "relaxation_energy_eV": {"HSE06": 1.66, "DD-r²SCAN": 1.69, "HISS": 1.77, "r²SCAN": 1.39}, "phonon_energy_meV": {"HSE06": 32, "DD-r²SCAN": 33, "HISS": 33, "r²SCAN": 31}, "Huang_Rhys_factor": {"HSE06": 46.0, "DD-r²SCAN": 46.0, "HISS": 48.0, "r²SCAN": 39.0}}], "electron_capture": {"reaction": "Sr_Hf–Ta_Hf(0) + e⁻ → Sr_Hf–Ta_Hf(-1)", "centre": "neutral", "energy_released_eV": {"HSE06": 4.7, "DD-r²SCAN": 5.04, "HISS": 5.12, "r²SCAN": 4.19}, "Marcus's_barrier_eV": {"HSE06": 1.81, "DD-r²SCAN": 2.04, "HISS": 1.91, "r²SCAN": 1.97}, "emitted_light_eV": {"HSE06": 3.04, "DD-r²SCAN": 3.35, "HISS": 3.34, "r²SCAN": 2.8}, "its_width_at_0_K_eV": {"HSE06": 0.64, "DD-r²SCAN": 0.65, "HISS": 0.66, "r²SCAN": 0.61}, "direct_multiphonon_cross_section_at_300_K_cm²": {"HSE06": "under 1e-24", "DD-r²SCAN": "under 1e-24", "HISS": "under 1e-24", "r²SCAN": "under 1e-24"}, "in_HSE06": {"coupling_eV_per_u½Å": 0.024, "coupling_taken_at": "Sr_Hf–Ta_Hf(0)", "Sommerfeld_factor_at_300_K": 1.0}}, "hole_capture": {"reaction": "Sr_Hf–Ta_Hf(-1) + h⁺ → Sr_Hf–Ta_Hf(0)", "centre": "attractive", "energy_released_eV": {"HSE06": 0.92, "DD-r²SCAN": 1.29, "HISS": 1.38, "r²SCAN": 0.27}, "barrier_rests_on_an_extended_curve_in": "HSE06, DD-r²SCAN and r²SCAN", "barrier_on_the_curves_eV": {"HSE06": 0.03, "DD-r²SCAN": 0.0, "HISS": 0.0}, "Marcus's_barrier_eV": {"HSE06": 0.05, "DD-r²SCAN": 0.01, "HISS": 0.01, "r²SCAN": 0.17}, "absorbed_light_that_frees_the_carrier_eV": {"HSE06": 2.58, "DD-r²SCAN": 2.98, "HISS": 3.15, "r²SCAN": 1.67}, "doubts_on_the_cross_section": "A value over 1.7e-14 cm² passes what s-wave scattering allows at 300 K, so it only shows that the capture is very fast.", "direct_multiphonon_cross_section_at_300_K_cm²": {"HSE06": 5e-14, "DD-r²SCAN": 1.3e-13, "HISS": 1.3e-13, "r²SCAN": 9.1e-16}, "its_range_among_the_hybrids_in_decades": 0.4, "in_HSE06": {"coupling_eV_per_u½Å": 0.021, "coupling_taken_at": "Sr_Hf–Ta_Hf(0)", "Sommerfeld_factor_at_300_K": 9.0, "coefficient_at_300_K_cm³_per_s": 3.7e-07, "cross_section_cm²": {"150 K": 9.2e-14, "450 K": 3.5e-14}, "its_activation_energy_near_300_K_eV": -0.02}}, "agreement_between_methods": {"the_level_lies": {"in the gap's lower half": "HSE06, DD-r²SCAN, HISS and r²SCAN"}, "the_lower_barrier_on_the_curves_is": {"the hole's": "HSE06, DD-r²SCAN, HISS and r²SCAN"}, "the_electron's_capture_is": {"inverted": "HSE06, DD-r²SCAN, HISS and r²SCAN"}, "the_hole's_capture_is": {"not inverted": "HSE06, DD-r²SCAN, HISS and r²SCAN"}, "range_of_λ_among_the_hybrids_as_percent_of_its_mean": 10}, "atoms_in_HSE06": {"orbital_that_takes_the_carrier": "By Löwdin's projections at x = 0.5 and one k-point, which can make like atoms differ, it has 50% on O9 (mostly p) and 28% on O14 (mostly p), and 11% on the half of the atoms that is furthest from the defect.", "bonds_and_near_distances_that_change_most_Å_from_0_to_-1": ["O9–O14 2.08 → 2.43", "O13–Zr1 2.173 → 2.300", "Zr1–O9 2.097 → 1.975", "Zr2–O14 2.192 → 2.072", "Hf1–O15 2.054 → 2.138", "O9–Sr1 2.328 → 2.255", "O9–Hf1 2.087 → 2.014"], "columns": "atom | place at x = 0, in Å from the defect's middle | move to x = 1, in Å | moments at x = 0 and 1, in μB | Bader charges likewise", "nearest_atoms": ["Sr1 | -1.39 -1.29 0.02 | 0.02 -0.05 0.02 | 0.04 0.00 | 1.61 1.60", "Ta1 | 1.39 1.29 -0.02 | -0.01 0.00 0.01 | 0.00 0.00 | 3.08 3.08", "O1 | 0.61 -0.19 -0.81 | 0.01 -0.01 0.00 | 0.00 0.00 | -1.27 -1.27", "O2 | 1.85 0.30 1.68 | 0.00 -0.01 0.01 | 0.00 0.00 | -1.34 -1.35", "O3 | 2.34 2.60 -1.24 | -0.01 -0.01 0.00 | 0.00 0.00 | -1.35 -1.35", "O4 | 0.03 2.24 1.20 | 0.00 0.00 0.01 | 0.00 0.00 | -1.37 -1.37", "O5 | 3.12 0.35 -0.66 | 0.00 0.00 0.00 | 0.00 0.00 | -1.35 -1.35", "O6 | 2.60 2.64 1.24 | 0.00 -0.01 0.00 | 0.00 0.00 | -1.38 -1.38", "O7 | -0.22 2.30 -1.29 | -0.02 -0.02 0.04 | 0.00 0.00 | -1.37 -1.38", "O8 | -2.82 -2.52 1.37 | 0.00 -0.02 0.01 | 0.00 0.00 | -1.37 -1.37", "O9 | -2.23 0.72 -0.77 | -0.08 -0.24 -0.12 | 0.56 0.00 | -1.00 -1.35", "O10 | -0.71 -0.37 2.15 | 0.01 -0.01 0.01 | 0.00 0.00 | -1.33 -1.34", "O11 | -0.10 -2.86 -1.35 | 0.01 -0.02 -0.01 | 0.00 0.00 | -1.39 -1.39", "O12 | -3.00 -2.53 -1.35 | -0.01 -0.03 0.01 | 0.00 0.00 | -1.37 -1.37", "Hf1 | -4.04 1.31 0.07 | 0.12 0.02 -0.10 | 0.00 0.00 | 2.77 2.77", "Zr1 | -1.58 1.33 -2.67 | -0.08 -0.03 0.11 | 0.00 0.00 | 2.72 2.72", "O13 | -0.02 2.28 -3.85 | 0.00 0.01 0.02 | 0.00 0.00 | -1.39 -1.39", "O14 | -2.86 2.65 -1.24 | -0.02 0.16 -0.04 | 0.33 0.00 | -1.18 -1.38", "O15 | -5.34 2.32 1.31 | 0.03 -0.02 -0.03 | 0.00 0.00 | -1.39 -1.39", "Zr2 | -4.29 3.67 -2.55 | 0.02 0.00 0.00 | 0.02 0.00 | 2.74 2.73"]}, "curves_in_HSE06": {"columns": "x | Q in u½Å | the cell's energy in eV above its own minimum, of Sr_Hf–Ta_Hf(0) | of Sr_Hf–Ta_Hf(-1). Brackets mark a point that the curve leaves out, as one charge's electrons are changing their state there or before it, and a dash one that wasn't obtained.", "points": ["-1.36 | -4.41 | 2.601 | (7.705)", "-1.01 | -3.29 | 1.410 | 5.779", "-0.68 | -2.21 | 0.615 | 4.015", "-0.35 | -1.15 | 0.159 | 2.569", "0.00 | 0.00 | 0.000 | 1.376", "0.25 | 0.81 | 0.072 | 0.763", "0.50 | 1.62 | 0.272 | 0.334", "0.75 | 2.44 | 0.562 | 0.082", "1.00 | 3.25 | (0.847) | 0.000", "1.32 | 4.30 | (1.002) | 0.135", "1.69 | 5.48 | – | 0.595", "2.06 | 6.68 | – | 1.396", "2.45 | 7.95 | – | 2.597"]}, "host_crystal": {"primitive_cell_Å": ["0.0000 5.0511 0.0000", "-0.0077 0.0000 5.0781", "5.2654 0.0000 -0.0080"], "supercell_matrix": [[-2, 1, -1], [1, -2, -1], [-1, -2, 1]], "nearest_image_Å": 12.5, "means_over_directions_in_r²SCAN": {"optical_permittivity": 4.88, "static_permittivity": 23.6, "mean_longitudinal_optical_phonon_meV": 83}, "masses_of_one_band_and_valley_in_HSE06": {"electron": {"density_of_states": 1.8, "harmonic_mean": 1.8}, "hole": {"density_of_states": 2.5, "harmonic_mean": 1.7}}}, "notes_on_the_results": {"notes_with_values_in_HSE06_unless_they_name_another_method": ["Sr_Hf–Ta_Hf(0) is never the lowest charge (a negative U), by at least 0.18 eV: +1 and -1 are equal at 1.10 eV from the valence band's edge."]}, "run_times": ["HSE06 relaxation and search for lower electronic states in our DFT code, 3 runs (144 atoms): 32 to 41 s each on one H100.", "HSE06 in our DFT code: both charges' relaxations, the points of both curves, and the searches for lower electronic states (144 atoms): 290 s on one H100.", "HSE06 relaxation of the perfect supercell, and band edges in the primitive cell, in our DFT code (144 atoms): 24 s on one H200.", "HSE06 electron–phonon couplings with the band edges in our DFT code (144 atoms): 103 s on one H100.", "DD-r²SCAN in our DFT code: both charges' relaxations, the points of both curves, and the searches for lower electronic states (144 atoms): 284 s on one H100.", "DD-r²SCAN relaxation of the perfect supercell, and band edges in the primitive cell, in our DFT code (144 atoms): 24 s on one H200.", "HISS in our DFT code: both charges' relaxations, the points of both curves, and the searches for lower electronic states (144 atoms): 312 s on one H100.", "HISS relaxation of the perfect supercell, and band edges in the primitive cell, in our DFT code (144 atoms): 34 s on one H200.", "r²SCAN in our DFT code: both charges' relaxations, the points of both curves, and the searches for lower electronic states (144 atoms): 965 s on 32 vCPUs (Intel Xeon 6975P-C).", "r²SCAN relaxation of the perfect supercell, and band edges in the primitive cell, in our DFT code (144 atoms): 17 s on 32 vCPUs (AMD EPYC)."]}